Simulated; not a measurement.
{"formula": "ZrCrNi4", "space_group": "F-43m", "property": "magnetic ground state among collinear orders", "method": {"name": "r²SCAN", "program": "dft", "known_error": "On metals of V to Ni other than oxides and halides in our tests, it told rightly whether a magnet has a net moment or is an antiferromagnet in 82 of 96, made strong magnets' net moments 14% too large on average, and gave moments to 13 of 22 that have no magnetic order. Its competing phases and elements may have used any of our builds. Put on one zero, their energies agreed within 0.13 meV per atom in nine of ten, but about one magnetic run in fifty ended in another state."}, "notes": ["The moments are spins alone, and a site's is that within a sphere whose radius is about 0.4 of its atom's shortest bond.", "r²SCAN puts the magnetic metals Cr, Fe and Co too low in energy beside many of their compounds, so one that has been made can seem unstable, most of all where that element is among its competing phases.", "Plain r²SCAN's moments in the antiferromagnetic metals that we tested were about right where the measured ones are large, but 1 to 2 μB too high where those are about 2 μB or less. Plain r²SCAN also gives moments, small or large, to many metals that have no magnetic order."], "caution": "Some of these results are doubtful; see the notes after them.", "values": {"magnetic_order": "antiferromagnetic", "kind_of_order_is_decided_in_this_method": true, "net_moment_μB_per_formula_unit": 0.0, "site_moments_μB": {"Cr": [3.51, -3.51], "Ni": [0.44, -0.44, 0.16, -0.16]}, "list_of_orders": [{"order": "the ground state's order (spins opposed in 1/3 of the Cr–Cr pairs at 4.78 Å and 1/3 at 6.76 Å)", "energy_meV_per_magnetic_atom": -24}, {"order": "parallel spins", "energy_meV_per_magnetic_atom": 0}, {"order": "spins opposed in 2/3 of the Cr–Cr pairs at 4.78 Å and none at 6.76 Å", "energy_meV_per_magnetic_atom": 1.0}, {"order": "spins opposed in 2/3 of the Cr–Cr pairs at 4.78 Å and 1/3 at 6.76 Å", "energy_meV_per_magnetic_atom": 12.7}]}, "structure": {"cell": {"a": 6.755}, "sites": [["Zr", "4a", 0, 0, 0], ["Cr", "4c", 0.25, 0.25, 0.25], ["Ni", "16e", 0.6241, 0.6241, 0.6241]], "relaxed_in": "r²SCAN", "starting_structure": "a calculated one from the Alexandria database"}, "ground_state": {"method": "r²SCAN", "program": "dft", "energy_above_hull_meV_per_atom": 13}, "notes_on_the_results": {"notes": ["By their coarse meshes of k-points, the list's energies can be several meV off.", "Spins are opposed in 1/3 of the Cr–Cr pairs at 4.78 Å and in 1/3 at 6.75 Å. The spins form (100) layers 3.4 Å apart, two up and two down.", "This is the lowest state found from six collinear starts. The list's distances and energies, per Cr, are from rougher runs with fewer k-points, on the structure relaxed from parallel spins. With the two compared states relaxed and with the full k-points, this state lies 27 meV per Cr below parallel spins. The list leaves out further states, from +24 up."]}}